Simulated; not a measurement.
{"formula": "BaCaAg10", "space_group": "Pmmm", "property": "electric field gradients and quadrupole couplings", "method": {"name": "r²SCAN", "program": "dft", "known_error": "In our tests on 74 crystals, 83 quadrupole couplings of various elements lay typically 10% from the measured ones, and within 25% four times in five, though small ones can be far off."}, "notes": ["The gradients are for atoms at rest. Vzz is the tensor's principal value of largest size. A coupling is the size of eQVzz/h, for the isotope's tabulated quadrupole moment Q (Stone, IAEA, INDC(NDS)-0833, 2021). A site's number counts its element's sites in the structure's order."], "caution": "Some of these results are doubtful; see the notes after them.", "values": {"sites": {"Ba": {"Vzz_1e21_V_per_m2": 7.74, "asymmetry": 0.0, "Vzz_axis": "along a", "isotope": "137Ba", "quadrupole_coupling_size_MHz": 44.2, "highest_NQR_line_MHz": 22.1}, "Ca": {"Vzz_1e21_V_per_m2": 2.28, "asymmetry": 0.07, "isotope": "43Ca", "quadrupole_coupling_size_MHz": 2.25, "highest_NQR_line_MHz": 0.482}, "Ag1": {"Vzz_1e21_V_per_m2": 7.08, "asymmetry": 0.76}, "Ag2": {"Vzz_1e21_V_per_m2": 10.2, "asymmetry": 0.91}, "Ag3": {"Vzz_1e21_V_per_m2": -8.09, "asymmetry": 0.31}, "Ag4": {"Vzz_1e21_V_per_m2": -9.1, "asymmetry": 0.06}, "Ag5": {"Vzz_1e21_V_per_m2": 8.98, "asymmetry": 0.72}}}, "structure": {"cell": {"a": 4.628, "b": 5.704, "c": 9.862}, "sites": [["Ba", "1a", 0, 0, 0], ["Ca", "1g", 0, 0.5, 0.5], ["Ag", "1d", 0.5, 0, 0.5], ["Ag", "1f", 0.5, 0.5, 0], ["Ag", "2q", 0, 0, 0.3426], ["Ag", "2r", 0, 0.5, 0.1802], ["Ag", "4v", 0.5, 0.2533, 0.2568]], "relaxed_in": "r²SCAN", "starting_structure": "a calculated one from the Alexandria database"}, "ground_state": {"method": "r²SCAN", "program": "dft", "energy_above_hull_meV_per_atom": 2, "magnetic_order": "none"}, "notes_on_the_results": {"notes": ["At Ca, Ag1, Ag2, Ag3, Ag4 and Ag5, a coarser mesh of k-points may change the gradient by up to a quarter, or by 0.04 × 10²¹ V/m² where it is small.", "Where the asymmetry is near 1, Vzz's sign and axis say little."]}, "run_times": {"this_property": ["r²SCAN single point with electric field gradients, 2 runs (12 atoms): 14 s (336 k-points) and 25 s (770 k-points) on 16 vCPUs (AMD EPYC)."]}}